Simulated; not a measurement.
{"formula": "TiFeRuRh", "space_group": "F-43m", "property": "Bader charges", "method": {"name": "r²SCAN, with Bader's analysis of the density", "program": "our DFT code", "known_error": "In our tests on over 100 crystals, our DFT code's and VASP's mean charges of an element differed by 0.01 e in the median, and by about 0.3 e at most, in perchlorates, where our DFT code's match a calculation with all the electrons."}, "notes": ["A Bader charge is not an oxidation state: in a salt it's usually smaller, and in an alloy it also counts how the atoms share the space.", "Our own script averages the atoms' charges, and gives any maximum of the density on a bond between two like atoms of a non-metal or metalloid to those atoms.", "Electrons between the atoms, as in an electride, count as an atom's unless the density has a maximum there.", "The remaining notes are on the crystal's structure and ground state.", "r²SCAN puts the magnetic metals Cr, Fe and Co too low in energy beside many of their compounds, so one that has been made can seem unstable, most of all where that element is among its competing phases.", "r²SCAN can give a metal moments that are too large, or that the real one lacks, and can choose the wrong order."], "caution": "The crystal's structure or ground state is in some doubt; see the notes after the results.", "values": {"mean_charges_e": {"Ti": 1.5, "Fe": 0.52, "Ru": -0.94, "Rh": -1.08}, "mean_basin_volumes_Å3": {"Ti": 8.9, "Fe": 10.9, "Ru": 17.9, "Rh": 17.9}}, "structure": {"cell": {"a": 6.059}, "sites": [["Ti", "4a", 0, 0, 0], ["Fe", "4b", 0.5, 0.5, 0.5], ["Ru", "4c", 0.25, 0.25, 0.25], ["Rh", "4d", 0.75, 0.75, 0.75]], "relaxed_in": "r²SCAN", "starting_structure": "a calculated one from the Alexandria database"}, "ground_state": {"method": "r²SCAN", "program": "our DFT code", "energy_above_hull_meV_per_atom": 32, "magnetic_order": "ferromagnetic"}, "notes_on_the_results": {"notes": ["The remaining notes are on the crystal's structure and ground state.", "The ground state leaves out spin–orbit coupling, which is strong on Ru, and can change or remove the moments, and with them the order and any gap."]}, "run_times": {"this_property": ["Our DFT code, r²SCAN single point with Bader charges (4 atoms, 16×16×16 k-mesh, spin-polarised): 66 s on 4 vCPUs (Intel Xeon)."]}}